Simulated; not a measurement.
{"formula": "Ba3Dy4O9", "space_group": "R32", "property": "electric field gradients and quadrupole couplings", "method": {"name": "r²SCAN", "program": "our DFT code", "known_error": "In our tests on 74 crystals, 83 quadrupole couplings of various elements lay typically 10% from the measured ones, and within 25% four times in five, though small ones can be far off."}, "notes": ["The gradients are for atoms at rest. Vzz is the tensor's principal value of largest size. A coupling is the size of eQVzz/h, for the isotope's tabulated quadrupole moment Q (Stone, IAEA, INDC(NDS)-0833, 2021). A site's number counts its element's sites in the structure's order.", "Any hyperfine field from the 4f moments of Dy is left out.", "The remaining notes are on the crystal's structure and ground state.", "A measured crystal that otherwise matches it is reported with a distortion to a lower symmetry, which the calculated one lacks.", "Dy is calculated as trivalent, with its 4f electrons held in the core, so their moment and levels are left out. Its PAW file is pslibrary's, regenerated with an added f projector that was set by agreement with VASP.", "The gap in r²SCAN is usually too narrow, but the 4f levels that are left out, above all Pr's and Tb's, can really lie inside a wide gap, and make the real one narrower still."], "caution": "Some of these results are doubtful; see the notes after them.", "values": {"sites": {"Ba1": {"Vzz_1e21_V_per_m2": 16.2, "asymmetry": 0.0, "isotope": "137Ba", "quadrupole_coupling_size_MHz": 92.4, "highest_NQR_line_MHz": 46.2}, "Ba2": {"Vzz_1e21_V_per_m2": 12.3, "asymmetry": 0.0, "isotope": "137Ba", "quadrupole_coupling_size_MHz": 70.0, "highest_NQR_line_MHz": 35.0}, "Dy1": {"Vzz_1e21_V_per_m2": null}, "Dy2": {"Vzz_1e21_V_per_m2": null}, "O1": {"Vzz_1e21_V_per_m2": -2.65, "asymmetry": 0.14, "Vzz_axis": "towards a neighbouring Dy", "isotope": "17O", "quadrupole_coupling_size_MHz": 1.64, "highest_NQR_line_MHz": 0.491}, "O2": {"Vzz_1e21_V_per_m2": -2.26, "asymmetry": 0.09, "Vzz_axis": "towards a neighbouring Dy", "isotope": "17O", "quadrupole_coupling_size_MHz": 1.4, "highest_NQR_line_MHz": 0.418}}}, "structure": {"cell": {"a": 6.094, "c": 25.412}, "sites": [["Ba", "3a", 0, 0, 0], ["Ba", "6c", 0, 0, 0.4171], ["Dy", "6c", 0, 0, 0.1565], ["Dy", "6c", 0, 0, 0.2819], ["O", "9d", 0.5647, 0, 0], ["O", "18f", 0.0138, 0.4445, 0.4439]], "relaxed_in": "r²SCAN", "starting_structure": "a measured one from the Crystallography Open Database"}, "ground_state": {"method": "r²SCAN", "program": "our DFT code", "energy_above_hull_meV_per_atom": 21, "magnetic_order_without_4f_moments": "none"}, "notes_on_the_results": {"notes": ["In 10²¹ V/m², Vzz comes out as −12.3 (asymmetry 0.00) at Dy1 and −10.4 (asymmetry 0.00) at Dy2. That isn't given as a value, since the 4f electrons are frozen as a round shell, which leaves out their own gradient.", "By Löwdin's projections, O1's p orbital along the axis of Vzz holds 1.68 electrons, and the two across it 1.65 each on average; O2's p orbital along the axis of Vzz holds 1.67 electrons, and the two across it 1.66 each on average. These counts move charge from anions to cations, so they compare only between sites with like neighbours, and to about 0.03 electron. In our tests an imbalance of under 0.2 electron followed the gradient poorly.", "The remaining notes are on the crystal's structure and ground state.", "The crystal's relaxation began in space group R3 with 16 atoms in the primitive cell, and ended within 0.03 Å of the higher symmetry of space group R32."]}, "run_times": {"this_property": ["Our DFT code, r²SCAN single point with electric field gradients (16 atoms, 196 k-points): 9 s on 16 vCPUs (AMD EPYC).", "Our DFT code, r²SCAN single point (16 atoms, 196 k-points): 13 s on 16 vCPUs (AMD EPYC).", "Together these used 5.9 vCPU-minutes."]}}